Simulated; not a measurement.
{"formula": "Pd4Au3Bi2", "space_group": "C2/m", "property": "orbital make-up of the electronic states", "method": {"name": "r²SCAN, with Löwdin's projections of the states", "program": "our DFT code", "known_error": "In our tests on 61 crystals, our DFT code and VASP agreed within 0.05 eV on a centre and 1 point on a share nine times in ten, but another choice of orbitals often changes a share by 10 to 60% of itself, and typically moves a centre by 0.1 eV, or by 0.3 for an early metal's d and 0.7 for a metal's p."}, "notes": ["Our DFT code projects the states on free atoms' orbitals, made orthogonal by Löwdin's method, and our own script averages over energy, so counts and shares are approximate.", "A shell's centre is the mean energy of the middle 80% of its filled states, over all its element's atoms, and its marks are the means around their 10% and 90% points. Its count includes its share of the bonds, so a formally empty shell has one too.", "Energies are from the Fermi level, and states are counted down to −12 eV, or −17 for Bi 6s and Bi 6p. A shell may have gaps between its marks, so its centre is a mean and needn't be a level. Weight in a distant band can pull a mark far out, and the centre too.", "Densities of states are of both spins, and are converged to about 5%, except beside narrow peaks and in dips. Those at the Fermi level are averaged over about 0.1 eV, so beside a steep edge they take in its tail.", "The rest of the states lies in shells that aren't named, such as most elements' outer s, or in no orbital, as between the atoms. Most metals' empty p shells aren't projected on, so their neighbours' counts and shares take in part of that weight.", "These states are calculated without spin–orbit coupling, which would split Au 5d and Bi 6p."], "values": {"filled_shells": {"Pd 4d": {"electrons_per_atom": 9.4, "centre_eV": -2.69, "lower_mark_eV": -4.9, "upper_mark_eV": -1.3}, "Au 5d": {"electrons_per_atom": 9.7, "centre_eV": -4.33, "lower_mark_eV": -5.7, "upper_mark_eV": -2.3}, "Bi 6s": {"electrons_per_atom": 1.8, "centre_eV": -11.18, "lower_mark_eV": -12.3, "upper_mark_eV": -2.7}, "Bi 6p": {"electrons_per_atom": 3.1, "centre_eV": -4.17, "lower_mark_eV": -6.6, "upper_mark_eV": -0.7}}, "states_at_the_fermi_level_per_eV_per_atom": 0.4, "mean_states_per_eV_per_atom_in_ranges_from_the_fermi_level": {"−1.5 to 0 eV": 0.6, "−0.3 to 0 eV": 0.39, "0 to 0.3 eV": 0.36, "0 to 1.5 eV": 0.31}, "shares_at_the_fermi_level_percent": {"Pd 4d": 33, "Bi 6p": 27, "Au 5d": 9, "Bi 6s": 5, "the rest": 26}, "states_at_the_fermi_level_per_eV_per_atom_of_its_element": {"Pd 4d": 0.3, "Au 5d": 0.1, "Bi 6s": 0.088, "Bi 6p": 0.48}}, "structure": {"cell": {"a": 8.045, "b": 4.628, "c": 8.817, "beta": 90.26}, "sites": [["Pd", "4i", 0.0003, 0, 0.3345], ["Pd", "4i", 0.3336, 0, 0.1187], ["Au", "2a", 0, 0, 0], ["Au", "4i", 0.3336, 0, 0.4507], ["Bi", "4i", 0.3331, 0, 0.7878]], "relaxed_in": "r²SCAN", "starting_structure": "a calculated one from the Alexandria database"}, "ground_state": {"method": "r²SCAN", "program": "our DFT code", "energy_above_hull_meV_per_atom": 59, "magnetic_order": "none"}, "notes_on_the_results": {"notes": ["Within 1.5 eV of the Fermi level the density of states, per eV and atom and averaged over about 0.1 eV, is highest (1.49) at the lower end of that range. Within 1.5 eV of the Fermi level it is lowest (0.25) at +0.95 eV.", "The remaining notes are on the crystal's structure and ground state.", "The crystal's structure is within 0.1 Å of space group P-3m1."]}, "run_times": {"this_property": ["Our DFT code, r²SCAN single point with density of states (9 atoms, 324 k-points, 2,048-point k-mesh for the density of states): 37 s on 16 vCPUs (AMD EPYC)."]}}